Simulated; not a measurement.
{"formula": "CsMgScF6", "space_group": "Imma", "property": "refractive index and optical absorption", "method": {"name": "r²SCAN by independent particles, moved to HSE06's gap, without excitons, local fields, phonons or spin–orbit coupling", "program": "dft", "known_error": "In our tests on 54 crystals with direct gaps over 1.2 eV, it missed the refractive index measured below the gap by 3% on average, while Abbe numbers were about a quarter too high, and absorption near the edge was often only half the measured."}, "notes": ["The onsets rest on HSE06's gap, which is too narrow in such halides, and leave out excitons, which lower a real edge and so take back part of that error. In our tests on five, that gap lay from 1.5 eV under the measured edge of absorption to 0.3 above it.", "Coordinates of k are in the reciprocal axes of the conventional cell.", "The remaining notes are on the crystal's structure and ground state.", "The gap of a halide in r²SCAN is typically 25 to 35% too narrow, by our tests."], "values": {"refractive_index_at_long_wavelengths": 1.44, "electronic_permittivity": 2.07, "refractive_index_at_589_nm": 1.45, "refractive_index_at_589_nm_by_polarisation": {"along a": 1.45, "along b": 1.44, "along c": 1.45}, "birefringence_at_long_wavelengths": 0.015, "birefringence_at_589_nm": 0.016, "abbe_number": 93, "onset_of_direct_absorption_at_1_per_μm_eV": 8.88, "onset_above_band_gap_eV": 0.31, "onset_of_direct_absorption_at_10_per_μm_eV": 9.55, "direct_absorption_at_589_nm_per_μm": 0, "efficiency_of_an_ideal_solar_cell_0.5_μm_thick_by_direct_absorption_percent": 0.0}, "structure": {"cell": {"a": 7.356, "b": 7.588, "c": 10.542}, "sites": [["Cs", "4e", 0, 0.25, 0.5997], ["Mg", "4c", 0.25, 0.25, 0.25], ["Sc", "4a", 0, 0, 0], ["F", "4e", 0, 0.25, 0.3087], ["F", "4e", 0, 0.25, 0.9268], ["F", "16j", 0.1971, 0.0629, 0.1218]], "relaxed_in": "r²SCAN", "starting_structure": "a calculated one from the Alexandria database"}, "ground_state": {"method": "r²SCAN", "program": "dft", "energy_above_hull_meV_per_atom": 0, "magnetic_order": "none"}, "notes_on_the_results": {"notes": ["Every transition is moved up by 1.83 eV, which makes the least direct gap 8.70 eV, as in HSE06. The band gap in HSE06 is 8.57 eV, and without phonons nothing is absorbed between the two.", "The transition across r²SCAN's least direct gap, at the zone-boundary point k = (0, 0, 1), is forbidden or nearly so: its Kane energy 2|p|²/m is under 0.01 eV. The first transition at that point whose mean Kane energy is 1 eV or more lies 1.70 eV higher.", "Some polarisation reaches 1 per μm at 8.85 eV, and each has done so by 8.95 eV. But they don't all reach it at once until 9.11 eV. By axis, it is first reached at 8.85 eV along a, 8.91 eV along b and 8.94 eV along c.", "Up to 16 eV, the mean ε₂, smoothed by 0.1 eV, has peaks of 1.6 at 10.5 eV and 2.3 at 12.9 eV."]}, "run_times": {"this_property": ["HSE06 single point with band energies (18 atoms, 16 k-points, bands at 4 k-points): 11 s on 16 vCPUs (Intel Xeon).", "r²SCAN single point with independent-particle optics (18 atoms, 4×4×4 k-mesh, 151 bands, k·p interpolation between the k-points): 39 s on 4 vCPUs (AMD EPYC).", "r²SCAN single point with independent-particle optics (18 atoms, 4×4×4 k-mesh, 1 k-point for the optics, 55 empty bands): 13 s on 4 vCPUs (AMD EPYC).", "Together these used 6.4 vCPU-minutes."]}}